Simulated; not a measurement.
{"formula": "Rb2PbP2S6", "space_group": "R-3m", "property": "refractive index and optical absorption", "method": {"name": "r²SCAN with spin–orbit coupling, by independent particles, with the shift that would give HSE06's gap without the coupling, and without excitons, local fields or phonons", "program": "dft", "known_error": "In our tests it missed 15 measured gaps of compounds of Tl, Pb or Bi by 0.4 eV on average, mostly too low, and eight refractive indices were 4% too high."}, "notes": ["Each transition is smeared by 0.1 eV, which limits how well an onset is placed.", "Local fields, which are strong in a molecule or a molecular ion, would lower the index most along its bonds, and can halve the birefringence.", "The remaining notes are on the crystal's structure and ground state.", "The ground state's two gaps alone don't show whether spin–orbit coupling has inverted the bands.", "Without spin–orbit coupling, the gap in r²SCAN+rVV10 of a compound of Pb, Bi or Po can be far wider than the real one, as it is in PbTe and Bi₂Te₃.", "With spin–orbit coupling a gap in r²SCAN+rVV10 is usually too narrow, unless the bands are inverted, so it needn't be nearer the real one than the gap without."], "values": {"refractive_index_at_long_wavelengths": 2.58, "electronic_permittivity": 6.65, "refractive_index_at_589_nm": 3.03, "refractive_index_at_589_nm_by_polarisation": {"across c": 2.98, "along c": 3.14}, "birefringence_at_long_wavelengths": 0.137, "birefringence_at_589_nm": 0.158, "abbe_number": null, "onset_of_direct_absorption_at_1_per_μm_eV": 1.0, "onset_above_band_gap_eV": 0.11, "onset_of_direct_absorption_at_10_per_μm_eV": 2.12, "direct_absorption_at_589_nm_per_μm": 9.4, "efficiency_of_an_ideal_solar_cell_0.5_μm_thick_by_direct_absorption_percent": 25.9}, "structure": {"cell": {"a": 7.002, "c": 21.75}, "sites": [["Rb", "6c", 0, 0, 0.2257], ["Pb", "3a", 0, 0, 0], ["P", "6c", 0, 0, 0.4471], ["S", "18h", 0.1625, 0.8375, 0.5733]], "relaxed_in": "r²SCAN+rVV10", "starting_structure": "a calculated one from the Alexandria database"}, "ground_state": {"method": "r²SCAN+rVV10", "program": "dft", "energy_above_hull_meV_per_atom": 73, "magnetic_order": "none"}, "notes_on_the_results": {"notes": ["Every transition is moved up by 0.35 eV, which without the coupling would make the least direct gap 1.17 eV, as in HSE06. The coupling narrows r²SCAN's least direct gap by 0.28 eV, to 0.54 eV, which the shift makes 0.89 eV. It narrows r²SCAN's band gap by 0.28 eV, and the same change turns the 1.17 eV in HSE06 into 0.89 eV.", "Some polarisation reaches 1 per μm at 0.91 eV, and at 1.38 eV all of them do, a spread of 0.47 eV. By axis, it is first reached at 1.38 eV across c and 0.91 eV along c.", "Up to 8 eV, the mean ε₂, smoothed by 0.1 eV, has peaks of 6.0 at 3.0 eV, 5.6 at 3.9 eV and 4.2 at 6.3 eV.", "Light of 589 nm lies above the direct gap, so the index there is the real part of a complex one, which we haven't tested and which can change fast with the wavelength. The mean index doesn't rise from 656 nm to 486, where it is 2.85 and 2.84, so it has no Abbe number.", "Sunlight (AM1.5G) offers 52.1 mA/cm² above the band gap of 0.89 eV, of which a film 500 nm thick on a mirror, with no reflection at its front, absorbs 46.9. With only the radiative loss of a perfect absorber with that gap, a film's efficiency would be 25.9%.", "Without the coupling, by the same functional and shift, absorption would reach 1 per μm at 1.28 eV, which is 0.11 eV above its band gap of 1.17 eV; the spread between polarisations would be 0.70 eV; at 589 nm the absorption would be 4.5 per μm and the index 2.79; a film's efficiency would be 28.4%."]}, "run_times": {"this_property": ["r²SCAN single point, 2 runs (11 atoms): 14 s (50 k-points) and 24 s (162 k-points) on 4 vCPUs (Intel Xeon).", "r²SCAN single point with band energies (11 atoms, 108 k-points, bands at 60 k-points): 8 s on 16 vCPUs (Intel Xeon).", "r²SCAN single point with band energies (11 atoms, 108 k-points, bands at 7 k-points): 20 s on 4 vCPUs (Intel Xeon).", "HSE06 single point with band energies (11 atoms, 4×4×4 k-mesh, bands at 1 k-point): 21 s on 16 vCPUs (Intel Xeon).", "r²SCAN+SOC single point with band energies (11 atoms, 4×4×4 k-mesh, with a search for the band edges over many further k-points): 13 s on 16 vCPUs (Intel Xeon).", "r²SCAN+SOC ground state and band symmetries (11 atoms, 4×4×4 k-mesh): 14 s on 16 vCPUs (AMD EPYC).", "r²SCAN+SOC single point with independent-particle optics (11 atoms, 196 k-points, 5,292-point k-mesh for the optics, 188 bands): 11 min on 16 vCPUs (Intel Xeon).", "r²SCAN single point with independent-particle optics (11 atoms, 196 k-points, 5,292-point k-mesh for the optics, 94 bands): 65 s on 16 vCPUs (Intel Xeon).", "r²SCAN single point with independent-particle optics (11 atoms, 100 k-points, 94 bands, k·p interpolation between the k-points): 63 s on 4 vCPUs (Intel Xeon).", "Together these used 3.6 vCPU-hours."]}}